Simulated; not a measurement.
{"formula": "YAl3", "space_group": "Pm-3m", "property": "electric field gradients and quadrupole couplings", "method": {"name": "r²SCAN", "program": "dft", "known_error": "In our tests on 74 crystals, 83 quadrupole couplings of various elements lay typically 10% from the measured ones, and within 25% four times in five, though small ones can be far off."}, "notes": ["The gradients are for atoms at rest. Vzz is the tensor's principal value of largest size. A coupling is the size of eQVzz/h, for the isotope's tabulated quadrupole moment Q (Stone, IAEA, INDC(NDS)-0833, 2021)."], "caution": "The crystal's structure or ground state is in some doubt; see the notes after the results.", "structure": {"cell": {"a": 4.244}, "sites": [["Y", "1a", 0, 0, 0], ["Al", "3c", 0, 0.5, 0.5]], "relaxed_in": "r²SCAN", "starting_structure": "a calculated one from the Materials Project"}, "values": {"sites": {"Y": {"Vzz_1e21_V_per_m2": 0.0}, "Al": {"Vzz_1e21_V_per_m2": 2.09, "asymmetry": 0.0, "Vzz_axis": "along ⟨100⟩", "isotope": "27Al", "quadrupole_coupling_size_MHz": 7.4, "highest_NQR_line_MHz": 2.22}}}, "ground_state": {"method": "r²SCAN", "program": "dft", "energy_above_hull_meV_per_atom": 29, "magnetic_order": "none"}, "notes_on_the_results": {"notes": ["Among the atoms of Al, Vzz lies along 3 different directions.", "By Löwdin's projections, Al's p orbital along the axis of Vzz holds 0.61 electrons, and the two across it 0.75 each on average. These counts move charge from anions to cations, so they compare only between sites with like neighbours, and to about 0.03 electron. In our tests an imbalance of under 0.2 electron followed the gradient poorly.", "The remaining notes are on the crystal's structure and ground state.", "The crystal lies 29 meV per atom above another structure of this formula, one from the Materials Project in space group P6_3/mmc."]}, "run_times": {"this_property": ["r²SCAN single point with electric field gradients, 2 runs (4 atoms): 4 s (5,324 k-points) and 10 s (13,500 k-points) on 4 vCPUs.", "r²SCAN single point (4 atoms, 2,916 k-points): 3 s on 4 vCPUs (AMD EPYC).", "Together these used 68 vCPU-seconds."]}}